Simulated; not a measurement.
{"formula": "CrSnSeF2", "space_group": "P4/mmm", "property": "relaxed structure and formation energy", "method": {"name": "r²SCAN", "program": "dft", "known_error": "On oxides and halides in our tests, it missed measured formation enthalpies by 0.07 eV per atom and volumes by 1% on average. Its competing phases and elements may have used any of our builds. Put on one zero, their energies agreed within 0.13 meV per atom in nine of ten, but about one magnetic run in fifty ended in another state."}, "notes": ["A learned potential took the relaxation's first steps, and DFT finished it. No distortion of lower symmetry was looked for, except any that an order of spins or orbitals brings, so the crystal may be unstable against one.", "The values with spin–orbit coupling rest on a further run, with no atom moved and the spins started along c. All the others leave it out.", "The hull is built from a list of measured and predicted phases of these elements, in the same method. Most of those were relaxed by a learned potential and then loosely by DFT, which in a few left the potential's cell as it was.", "In our tests the cohesive energies of 22 transition metals missed by 0.4 eV per atom on average, and a compound carries its elements' errors in proportion.", "The states at the Fermi level are averaged over about 0.1 eV.", "Our list of phases has no other structure of this formula, so none was compared.", "Without a U, r²SCAN can turn an insulating oxide or halide with moments into a metal.", "r²SCAN can give a metal moments that are too large, or that the real one lacks, and can choose the wrong order."], "caution": "Some of these results are doubtful; see the notes after them.", "values": {"formation_energy_eV_per_atom": -1.649, "energy_above_hull_meV_per_atom": 237, "cohesive_energy_eV_per_atom": 3.86, "band_gap_eV": 0.0, "states_at_fermi_level_per_eV_per_atom": 0.18, "unenhanced_sommerfeld_coefficient_mJ_per_K2_per_mol_of_atoms": 0.42, "density_g_per_cm3": 5.27, "volume_Å3_per_atom": 18.11, "magnetic_order": "ferromagnetic", "kind_of_order_is_decided_in_this_method": true, "net_moment_μB_per_formula_unit": 4.0, "formation_energy_with_spin_orbit_eV_per_atom": -1.646, "band_gap_with_spin_orbit_eV": 0.0, "states_at_fermi_level_with_spin_orbit_per_eV_per_atom": 0.19, "dimensions_of_bonding": 3, "is_polar": false, "nearest_neighbours_Å": {"Cr–F": 2.04, "Cr–Se": 2.73, "Sn–Se": 2.88}, "neighbours": {"Cr": "4 F at 2.04 Å and 2 Se at 2.73 Å [CrF₄Se₂ octahedron]", "Sn": "4 Se at 2.88 Å [SnSe₄ square]", "Se": "2 Cr at 2.73 Å and 4 Sn at 2.88 Å", "F": "2 Cr at 2.04 Å (180° apart)"}, "shortest_distances_of_other_pairs_Å": {"Cr–Sn": 3.97}, "lowest_mixture_of_other_formulas": [{"formula": "CrF3", "space_group": "R-3c", "share_of_atoms": 0.533, "formation_energy_eV_per_atom": -3.105, "structure_is_from": "the Materials Project"}, {"formula": "SnSe", "space_group": "Pnma", "share_of_atoms": 0.2, "formation_energy_eV_per_atom": -0.455, "structure_is_from": "the Materials Project"}, {"formula": "Cr2Se3", "space_group": "R-3", "share_of_atoms": 0.167, "formation_energy_eV_per_atom": -0.834, "structure_is_from": "the Materials Project"}, {"formula": "Sn", "share_of_atoms": 0.1}], "energy_above_that_mixture_meV_per_atom": 237}, "structure": {"cell": {"a": 4.074, "c": 5.457}, "sites": [["Cr", "1a", 0, 0, 0], ["Sn", "1d", 0.5, 0.5, 0.5], ["Se", "1b", 0, 0, 0.5], ["F", "2f", 0, 0.5, 0]], "relaxed_in": "r²SCAN", "before_relaxation": {"source": "a calculated one from the Alexandria database", "space_group": "P4/mmm", "cell": {"a": 4.106, "c": 5.871}, "sites": [["Cr", "1a", 0, 0, 0], ["Sn", "1d", 0.5, 0.5, 0.5], ["Se", "1b", 0, 0, 0.5], ["F", "2f", 0, 0.5, 0]]}}, "notes_on_the_results": {"notes": ["Through its 2 Se and 4 F, Cr shares corners with 6 Cr (Cr–F/Se–Cr 180°) and 8 Sn. Through its 4 Se, Sn shares edges with 4 Sn, and corners with 8 Cr and 4 Sn (Sn–Se–Sn 180°).", "The formation energy is relative to antiferromagnetic bcc Cr, grey Sn, trigonal Se and F₂ molecules.", "The Cr ions lie on a symmetry axis and, by a rough count from the net moment, may have their d level partly filled, and no run started from a Jahn–Teller distortion that alternates from ion to ion. So r²SCAN could have missed a gap that needs such a distortion, or an order of the orbitals or charges.", "Its electrons could fill whole bands, but these overlap the next by at least 1.12 eV."]}, "run_times": {"relaxation_and_ground_state": ["The learned potential PET-OMat, first guess at the structure, which DFT may not use (5 atoms): 10 s on 4 vCPUs (AMD EPYC).", "r²SCAN single point, 16 runs (spin-polarised): from 10 s (5 atoms, 490 k-points, light settings) to 27 s (5 atoms, 1,280 k-points) on 4 vCPUs (AMD EPYC), summing to 4.0 min.", "r²SCAN single point, 3 runs (spin-polarised): from 15 s (10 atoms, 640 k-points) to 35 s (20 atoms, 320 k-points) on 16 vCPUs (AMD EPYC), summing to 66 s.", "r²SCAN relaxation, 2 runs (5 atoms, spin-polarised): 13 s (400 k-points, 2 steps) and 19 s (392 k-points, 6 steps) on 4 vCPUs (AMD EPYC).", "r²SCAN relaxation, 4 runs (spin-polarised): from 11 s (10 atoms, 210 k-points, 5 steps) to 44 s (20 atoms, 320 k-points, 4 steps) on 16 vCPUs (AMD EPYC), summing to 88 s.", "r²SCAN single point with band energies (5 atoms, 1,280 k-points, bands at 233 k-points, spin-polarised): 11 s on 16 vCPUs (AMD EPYC).", "r²SCAN single point with band energies (5 atoms, 1,280 k-points, bands at 16 k-points, spin-polarised): 20 s on 4 vCPUs (AMD EPYC).", "r²SCAN single point with density of states (5 atoms, 216 k-points, 1,728-point k-mesh for the density of states, spin-polarised): 16 s on 4 vCPUs (AMD EPYC).", "r²SCAN+SOC single point with density of states (5 atoms, 216 k-points, 1,728-point k-mesh for the density of states): 13 s on 16 vCPUs (AMD EPYC).", "Together these used 69 vCPU-minutes."]}}